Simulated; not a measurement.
{"formula": "Mg2ZrO4", "space_group": "C2/m", "property": "large polarons", "method": {"name": "r²SCAN, by Fröhlich's model and Feynman's solution of it, from the band masses, the Born charges and the vibrations at Γ", "program": "dft", "known_error": "In our tests on six simple semiconductors and halides, the electrons' coupling lay within 20% of the value that follows from measurements in five (listed by Devreese, arXiv:cond-mat/0004497) and was half of it in CuCl (whose measured phonon we took from memory), and holes, edges of d or f bands and compounds of Pb, Bi or Po weren't tested."}, "notes": ["Masses are in electron masses, at the polar phonons' energy from each band edge, and α is the Fröhlich coupling. The model leaves out short-range forces, which can trap a carrier whatever its α.", "The remaining notes are on the crystal's structure and ground state.", "The gap in r²SCAN is typically 20 to 30% too narrow, by our tests."], "structure": {"cell": {"a": 10.951, "b": 3.334, "c": 5.15, "beta": 106.15}, "sites": [["Mg", "4i", 0.3546, 0, 0.4812], ["Zr", "2a", 0, 0, 0], ["O", "4i", 0.1634, 0, 0.3231], ["O", "4i", 0.4485, 0, 0.2081]], "relaxed_in": "r²SCAN", "starting_structure": "a calculated one from the Alexandria database"}, "values": {"electron_frohlich_coupling": 3.1, "electron_polaron_binding_meV": 242, "electron_polaron_mass_m_e": 2.1, "hole_frohlich_coupling": 3.84, "hole_polaron_binding_meV": 298, "hole_polaron_mass_m_e": null, "mean_longitudinal_polar_phonon_meV": 74}, "ground_state": {"method": "r²SCAN", "program": "dft", "energy_above_hull_meV_per_atom": 97, "magnetic_order": "none"}, "notes_on_the_results": {"notes": ["ε∞ is 3.29 and ε₀ is 14.4, and 1/ε∞ − 1/ε₀, as a mean over directions, is 0.228. The longitudinal polar modes that screen most lie between 36 and 92 meV.", "Electrons, at Γ: the conductivity mass is 0.99, and α uses ⟨√m⟩² = 0.99. Summed over the polar modes, α is 3.10, and with a mean phonon of 75 meV the length √(ħ/2mω) is 7.2 Å. The polaron is bound by 242 meV, and its mass is 2.1. With the band's anisotropy, the coupling adds to the polaron's mass, to first order, as α = 3.56 would in a round band. By direction and band, the masses run from about 0.51 to 2.2 or more, so one mass stands for them only roughly.", "Holes, at Γ: the conductivity mass is 1.3, and α uses ⟨√m⟩² = 1.5. Summed over the polar modes, α is 3.84, and with a mean phonon of 73 meV the length √(ħ/2mω) is 5.9 Å. The polaron is bound by 298 meV, and its mass is 4.4. With the band's anisotropy, the coupling adds to the polaron's mass, to first order, as α = 5.24 would in a round band. By direction and band, the masses run from about 0.46 to 7.6 or more, so one mass stands for them only roughly. So heavy a carrier, with so short a length, may really be a small polaron, which this model doesn't describe. The band is no ellipsoid, and by a rough estimate its warping could change the polaron's mass by over a fifth. So the polaron's mass counts as no value.", "Each band within 0.12 eV of an edge is calculated out to 0.4 Å⁻¹ from it, and interpolated smoothly between the calculated directions. The conductivity mass is from the carriers' mean squared speed in those bands, by Boltzmann's weights. Their kT is set to two fifths of the phonons' energy, so that a parabolic band's current would be carried at that energy.", "For the coupling and the range of masses, a band is taken as a parabola in each direction, which understates α and the polaron's mass where it flattens further out. Where it doesn't reach the phonons' energy, the parabola is fitted where it comes nearest to that, and is rough. In the coupling, a split-off band counts by its Boltzmann factor at 300 K, or is left out if it's over 0.04 eV away and flat in some direction. A polaron's mass is the conductivity mass times the factor that Feynman's whole solution gives for the ellipsoid that best fits its band."]}, "run_times": {"this_property": ["r²SCAN DFPT Γ-point phonons, permittivity and Born charges with their ground state (7 atoms, 120 k-points, further k-points of its own for the field's response): 23 s on 16 vCPUs (AMD EPYC).", "r²SCAN single point with band energies, 3 runs (7 atoms, 120 k-points): from 6 s (bands at 8 k-points) to 10 s (bands at 169 k-points) on 4 vCPUs, summing to 24 s.", "Together these used 7.7 vCPU-minutes."]}}